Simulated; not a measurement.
{"formula": "SrAg4Ge2", "space_group": "Cmmm", "property": "orbital make-up of the electronic states", "method": {"name": "r²SCAN, with Löwdin's projections of the states", "program": "our DFT code", "known_error": "In our tests on 61 crystals, our DFT code and VASP agreed within 0.05 eV on a centre and 1 point on a share nine times in ten, but another choice of orbitals often changes a share by 10 to 60% of itself, and typically moves a centre by 0.1 eV, or by 0.3 for an early metal's d and 0.7 for a metal's p."}, "notes": ["Our DFT code projects the states on free atoms' orbitals, made orthogonal by Löwdin's method, and our own script averages over energy, so counts and shares are approximate.", "A shell's centre is the mean energy of the middle 80% of its filled states, over all its element's atoms, and its marks are the means around their 10% and 90% points. Its count includes its share of the bonds, so a formally empty shell has one too.", "Energies are from the Fermi level, and states are counted down to −12 eV, or −17 for Ge 4s and Ge 4p. A shell may have gaps between its marks, so its centre is a mean and needn't be a level. Weight in a distant band can pull a mark far out, and the centre too.", "Densities of states are of both spins, and are converged to about 5%, except beside narrow peaks and in dips. Those at the Fermi level are averaged over about 0.1 eV, so beside a steep edge they take in its tail.", "The rest of the states lies in shells that aren't named, such as most elements' outer s, or in no orbital, as between the atoms. Most metals' empty p shells aren't projected on, so their neighbours' counts and shares take in part of that weight.", "The empty d shell of Sr is projected on for the shares, and not for the counts.", "The d shell of Sr is wide enough to take in part of the neighbours' states, so its weight at the Fermi level can be too high."], "structure": {"cell": {"a": 4.442, "b": 14.436, "c": 4.447}, "sites": [["Sr", "2a", 0, 0, 0], ["Ag", "4i", 0, 0.3147, 0], ["Ag", "4j", 0, 0.1848, 0.5], ["Ge", "4j", 0, 0.4139, 0.5]], "relaxed_in": "r²SCAN", "starting_structure": "a calculated one from the Alexandria database"}, "values": {"filled_shells": {"Ag 4d": {"electrons_per_atom": 9.8, "centre_eV": -4.91, "lower_mark_eV": -6.0, "upper_mark_eV": -3.8}, "Ge 4s": {"electrons_per_atom": 1.6, "centre_eV": -8.66, "lower_mark_eV": -10.4, "upper_mark_eV": -2.6}, "Ge 4p": {"electrons_per_atom": 3.4, "centre_eV": -2.81, "lower_mark_eV": -6.4, "upper_mark_eV": -0.5}}, "states_at_the_fermi_level_per_eV_per_atom": 0.33, "mean_states_per_eV_per_atom_in_ranges_from_the_fermi_level": {"−1.5 to 0 eV": 0.38, "−0.3 to 0 eV": 0.37, "0 to 0.3 eV": 0.31, "0 to 1.5 eV": 0.27}, "shares_at_the_fermi_level_percent": {"Ge 4p": 41, "Sr 4d": 15, "Ag 4d": 10, "Ge 4s": 5, "the rest": 29}, "states_at_the_fermi_level_per_eV_per_atom_of_its_element": {"Sr 4d": 0.35, "Ag 4d": 0.057, "Ge 4s": 0.062, "Ge 4p": 0.47}}, "ground_state": {"method": "r²SCAN", "program": "our DFT code", "energy_above_hull_meV_per_atom": 35, "magnetic_order": "none"}, "notes_on_the_results": {"notes": ["Within 1.5 eV of the Fermi level the density of states, per eV and atom and averaged over about 0.1 eV, is highest (0.40) at −0.70 eV. Within 1.5 eV of the Fermi level it is lowest (0.25) at +0.65 eV."]}, "run_times": {"this_property": ["Our DFT code, r²SCAN single point with density of states, 2 runs (7 atoms, 648 k-points, 3,840-point k-mesh for the density of states): 27 s each on 16 vCPUs (AMD EPYC).", "Of these, the runs added for the analysis of the shells (methods run: r²SCAN) used 7.2 vCPU-minutes.", "Of these, the runs added for the analysis of the Fermi level (methods run: r²SCAN) used 7.2 vCPU-minutes.", "A calculation may also rest on runs that weren't added for it."]}}